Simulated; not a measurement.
{"formula": "Ca6RuN5", "space_group": "Cmcm", "property": "electric field gradients and quadrupole couplings", "method": {"name": "r²SCAN", "program": "dft", "known_error": "In our tests on 74 crystals, none a known magnet or with a U, 83 quadrupole couplings lay typically 10% from the measured ones, but small ones can be far off, and in four salts with nearly degenerate d orbitals Fe's Mössbauer splittings were mostly 1.6 to 3 times too large."}, "notes": ["The gradients are for atoms at rest. Vzz is the tensor's principal value of largest size. A coupling is the size of eQVzz/h, for the isotope's tabulated quadrupole moment Q (Stone, IAEA, INDC(NDS)-0833, 2021). A site's number counts its element's sites in the structure's order.", "The gradients are those of the magnetic state, whose order, uneven filling of the orbitals or slight distortion can give a site a gradient or an asymmetry that the structure's symmetry forbids. Where it makes a site's atoms differ, the largest is given. An NQR line leaves out the hyperfine field of that order, which would split it.", "The remaining notes are on the crystal's structure and ground state.", "r²SCAN can choose the wrong magnetic order, or give one to a crystal that really has none."], "caution": "The crystal's structure or ground state is in some doubt; see the notes after the results.", "structure": {"cell": {"a": 10.769, "b": 6.297, "c": 12.378}, "sites": [["Ca", "8f", 0, 0.0954, 0.118], ["Ca", "16h", 0.196, 0.3004, 0.6174], ["Ru", "4c", 0, 0.4815, 0.25], ["N", "4c", 0, 0.792, 0.25], ["N", "8e", 0.1674, 0, 0], ["N", "8g", 0.1533, 0.3484, 0.25]], "relaxed_in": "r²SCAN", "starting_structure": "a guess, made by putting other elements into another crystal's structure, and relaxing or resizing it with learned potentials"}, "values": {"sites": {"Ca1": {"Vzz_1e21_V_per_m2": 2.69, "asymmetry": 0.24, "isotope": "43Ca", "quadrupole_coupling_size_MHz": 2.65, "highest_NQR_line_MHz": 0.565}, "Ca2": {"Vzz_1e21_V_per_m2": 3.6, "asymmetry": 0.18, "isotope": "43Ca", "quadrupole_coupling_size_MHz": 3.55, "highest_NQR_line_MHz": 0.758}, "Ru": {"Vzz_1e21_V_per_m2": 10.5, "asymmetry": 0.47, "isotope": "101Ru", "quadrupole_coupling_size_MHz": 117, "highest_NQR_line_MHz": 33.6}, "N1": {"Vzz_1e21_V_per_m2": -3.65, "asymmetry": 0.05, "Vzz_axis": "along c", "isotope": "14N", "quadrupole_coupling_size_MHz": 1.8, "highest_NQR_line_MHz": 1.37}, "N2": {"Vzz_1e21_V_per_m2": -0.7, "asymmetry": 0.1, "Vzz_axis": "along c", "isotope": "14N", "quadrupole_coupling_size_MHz": 0.344, "highest_NQR_line_MHz": 0.266}, "N3": {"Vzz_1e21_V_per_m2": 1.62, "asymmetry": 0.25, "Vzz_axis": "at 75° to its shortest bond (to Ru)", "isotope": "14N", "quadrupole_coupling_size_MHz": 0.801, "highest_NQR_line_MHz": 0.65}}}, "ground_state": {"method": "r²SCAN", "program": "dft", "energy_above_hull_meV_per_atom": 43, "magnetic_order": "antiferromagnetic", "kind_of_order_is_decided_in_this_method": false}, "notes_on_the_results": {"notes": ["By Löwdin's projections, N1's p orbital along the axis of Vzz holds 1.54 electrons, and the two across it 1.36 each on average; N2's p orbital along the axis of Vzz holds 1.47 electrons, and the two across it 1.45 each on average; N3's p orbital along the axis of Vzz holds 1.39 electrons, and the two across it 1.41 each on average. These counts move charge from anions to cations, so they compare only between sites with like neighbours, and to about 0.03 electron. In our tests an imbalance of under 0.2 electron followed the gradient poorly.", "The remaining notes are on the crystal's structure and ground state.", "The crystal's relaxation began in space group P6_3/mcm with 24 atoms in the primitive cell, and didn't keep that symmetry.", "The magnetic order is undecided, since the lowest states are too close to rank with confidence.", "The gap depends on the order: in r²SCAN and on the same k-points, another state, with a net moment of 1.0 μB per formula unit, has a gap that is 0.10 eV narrower.", "Without a U, the gap in r²SCAN of a compound with moments on an open d shell can be several times too narrow.", "The ground state leaves out spin–orbit coupling, which is strong on Ru, and can change or remove the moments, and with them the order and any gap."]}, "run_times": {"this_property": ["r²SCAN single point with electric field gradients (24 atoms, 108 k-points, spin-polarised): 50 s on 16 vCPUs (AMD EPYC).", "r²SCAN single point (24 atoms, 108 k-points, spin-polarised): 60 s on 16 vCPUs (AMD EPYC).", "Together these used 29 vCPU-minutes."]}}